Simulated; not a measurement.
{"formula": "Ca6SbSe4", "space_group": "Cmcm", "property": "orbital make-up of the electronic states", "method": {"name": "r²SCAN+rVV10, with Löwdin's projections of the states", "program": "our DFT code", "known_error": "In our tests on 61 crystals, our DFT code and VASP agreed within 0.05 eV on a centre and 1 point on a share nine times in ten, but another choice of orbitals often changes a share by 10 to 60% of itself, and typically moves a centre by 0.1 eV, or by 0.3 for an early metal's d and 0.7 for a metal's p."}, "notes": ["Our DFT code projects the states on free atoms' orbitals, made orthogonal by Löwdin's method, and our own script averages over energy, so counts and shares are approximate.", "A shell's centre is the mean energy of the middle 80% of its filled states, over all its element's atoms, and its marks are the means around their 10% and 90% points. Its count includes its share of the bonds, so a formally empty shell has one too.", "Energies are from the Fermi level, and states are counted down to −17 eV. A shell may have gaps between its marks, so its centre is a mean and needn't be a level. Weight in a distant band can pull a mark far out, and the centre too.", "Densities of states are of both spins, and are converged to about 5%, except beside narrow peaks and in dips. Those at the Fermi level are averaged over about 0.1 eV, so beside a steep edge they take in its tail.", "The rest of the states lies in shells that aren't named, such as most elements' outer s, or in no orbital, as between the atoms. Most metals' empty p shells aren't projected on, so their neighbours' counts and shares take in part of that weight.", "The empty d shell of Ca is projected on for the shares, and not for the counts.", "The d shell of Ca is wide enough to take in part of the neighbours' states, so its weight at the Fermi level can be too high.", "These states are calculated without spin–orbit coupling, which would split Sb 5p and Se 4p.", "The remaining notes are on the crystal's structure and ground state.", "r²SCAN+rVV10 can give a metal moments that are too large, or that the real one lacks, and can choose the wrong order."], "caution": "The crystal's structure or ground state is in some doubt; see the notes after the results.", "structure": {"cell": {"a": 4.252, "b": 13.724, "c": 21.015}, "sites": [["Ca", "4a", 0, 0, 0], ["Ca", "4c", 0, 0.1681, 0.25], ["Ca", "8f", 0, 0.2707, 0.5873], ["Ca", "8f", 0, 0.4563, 0.1664], ["Sb", "4c", 0, 0.8357, 0.25], ["Se", "8f", 0, 0.0926, 0.1228], ["Se", "8f", 0, 0.3622, 0.0426]], "relaxed_in": "r²SCAN+rVV10", "starting_structure": "a calculated one from the Alexandria database"}, "values": {"filled_shells": {"Sb 5s": {"electrons_per_atom": 1.8, "centre_eV": -9.4, "lower_mark_eV": -9.6, "upper_mark_eV": -8.5}, "Sb 5p": {"electrons_per_atom": 5.0, "centre_eV": -2.48, "lower_mark_eV": -3.6, "upper_mark_eV": -1.5}, "Se 4p": {"electrons_per_atom": 5.4, "centre_eV": -4.26, "lower_mark_eV": -5.2, "upper_mark_eV": -3.4}}, "states_at_the_fermi_level_per_eV_per_atom": 0.035, "mean_states_per_eV_per_atom_in_ranges_from_the_fermi_level": {"−1.5 to 0 eV": 0.089, "−0.3 to 0 eV": 0.045, "0 to 0.3 eV": 0.16, "0 to 1.5 eV": 0.47}, "shares_at_the_fermi_level_percent": {"Ca 3d": 80, "Sb 5p": 5, "Se 4p": 2, "the rest": 14}, "states_at_the_fermi_level_per_eV_per_atom_of_its_element": {"Ca 3d": 0.051, "Sb 5s": 0.0, "Sb 5p": 0.019, "Se 4p": 0.002}}, "ground_state": {"method": "r²SCAN+rVV10", "program": "our DFT code", "energy_above_hull_meV_per_atom": 52, "magnetic_order": "ferromagnetic", "kind_of_order_is_decided_in_this_method": false}, "notes_on_the_results": {"notes": ["Within 1.5 eV of the Fermi level the density of states, per eV and atom and averaged over about 0.1 eV, is highest (0.75) at +1.10 eV. Within 1.5 eV of the Fermi level it is lowest (0.029) at −0.05 eV.", "The remaining notes are on the crystal's structure and ground state.", "The magnetic order is undecided, since a rougher run with opposed spins, which are slight within the atomic spheres, ended near or below parallel spins and wasn't followed up.", "The ground state's bands, in r²SCAN+rVV10, touch or overlap only slightly, and that functional can close a real gap."]}, "run_times": {"this_property": ["Our DFT code, r²SCAN+rVV10 single point with density of states, 2 runs (22 atoms, 243 k-points, 1,024-point k-mesh for the density of states, spin-polarised): 9.4 to 12 min each on 16 vCPUs (Intel Xeon).", "Of these, the runs added for the analysis of the shells (methods run: r²SCAN+rVV10) used 2.5 vCPU-hours.", "Of these, the runs added for the analysis of the Fermi level (methods run: r²SCAN+rVV10) used 3.1 vCPU-hours.", "A calculation may also rest on runs that weren't added for it."]}}